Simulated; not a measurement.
{"material": "amorphous Zn₀.₈Mg₀.₂O₁ on GaN", "family": "amorphous insulators on GaN and silicon carbide", "design": {"channel": "GaN", "host": "Zn", "guest": "Mg", "share": 0.2, "nitrogen": 0}, "what": "one periodic stack of amorphous Zn₀.₈Mg₀.₂O₁ and GaN(0001), with two interfaces", "formula": "Ga120Mg15Zn60H18N120O84", "method": "Quenched from the melt with the learned potential PET-MAD, and partly relaxed in r²SCAN with the channel's inner planes held. The barriers use this stack's line-up, HSE06 edges for the channel, and dielectric-dependent PBE0 edges for the vibrating glass. The channel is two mirrored halves, whose backs are capped with hydrogen and face each other across a gap.", "check_against_measurements": {"summary": "Barriers for holes were compared with 18 photoemission values from three groups, mostly of simple oxides on GaN. A change of insulator within one group's values was 0.63 eV off, against 1.03 eV for predicting no change, but among the metal oxides alone it was hardly better than predicting no change. Barriers for electrons failed the same check (1.6 eV off, no better than no change), and oxynitrides, the interface's own dipole and the other properties are unchecked.", "properties": {"barrier for holes": {"bar": "missed, with an error in a change of 0.63 eV, where 0.5 was allowed and predicting no change gives 1.03", "least_change_taken_as_resolved": "0.65 eV"}}, "failed": {"barrier for electrons": "an error in a change of 1.63 eV, against a bar of 0.50 and 1.60 for predicting no change"}}, "known_limit": "Against 12 measured cases on GaN and SiC, ten of this method's conduction edges were within about 0.8 eV, as often high as low. MgO's was about 3 eV too low, and that of an oxide of Al and Ti 1.5 eV too high. So a change in the barrier for electrons between insulators was no better than predicting none.", "caveats": ["By our own rule, a cell is partly crystallised if its cations' strongest Bragg peak is over half a perfect crystal's. Glassy ones have 0.15 to 0.4 of it, and some lie between.", "The hybrid's gaps of these glasses can miss those of real films by about 2 eV either way. Silica's is 9.9 eV against a measured 8.9 (Afanas'ev and Stesmans, 2000), and MgO's barriers on GaN are 2.3 eV for holes and 0.1 for electrons, against a measured 1.2 and 2.8 (Supardan and colleagues, 2019)."], "against_photoemission": "This very pair wasn't compared. In the check's ZnO on GaN, the barrier for holes is 0.71 eV below one group's measured value. This design may miss by another amount.", "quench_ps": 14.4, "partly_crystallised": false, "strongest_bragg_peak_of_the_cations": 0.295, "barriers_ev": {"electrons": -0.826, "holes": 0.972}, "r2scan_gap_at_one_k_point_ev": 0.83, "largest_force_left_ev_angstrom": 0.125, "structure_from_learned_potential": {"lattice_angstrom": [[9.567, 5.524, 0.0], [-9.567, 5.524, 0.0], [0.0, 0.0, 51.704]], "sites_fractional": [["Ga", 0.9994, 0.4999, 0.5433], ["Ga", 0.1664, 0.8369, 0.5409], ["Ga", 0.9975, 0.9986, 0.544], ["Ga", 0.1646, 0.3315, 0.544], ["Ga", 0.3286, 0.664, 0.5415], ["Ga", 0.3315, 0.1671, 0.5427], ["Ga", 0.4993, 0.502, 0.543], ["Ga", 0.663, 0.8355, 0.5428], ["Ga", 0.4964, 0.9999, 0.5404], ["Ga", 0.6635, 0.3324, 0.5416], ["Ga", 0.833, 0.6693, 0.5412], ["Ga", 0.8315, 0.1666, 0.5429], ["N", 0.1631, 0.6661, 0.5299], ["N", 0.3322, 0.0031, 0.5289], ["N", 0.1631, 0.1656, 0.5309], ["N", 0.3308, 0.4972, 0.5306], ["N", 0.4962, 0.8312, 0.5297], ["N", 0.4981, 0.3355, 0.5303], ["N", 0.6643, 0.6687, 0.5305], ["N", 0.8315, 1.0, 0.5308], ["N", 0.6664, 0.1671, 0.5298], ["N", 0.8327, 0.5001, 0.5304], ["N", 0.9984, 0.8354, 0.5296], ["N", 0.9993, 0.3334, 0.5309], ["Ga", 0.1659, 0.6663, 0.4923], ["Ga", 0.3332, 0.0008, 0.4918], ["Ga", 0.166, 0.1664, 0.493], ["Ga", 0.3329, 0.499, 0.4926], ["Ga", 0.4998, 0.8328, 0.4921], ["Ga", 0.4995, 0.3336, 0.4925], ["Ga", 0.666, 0.6669, 0.4925], ["Ga", 0.8335, 1.0, 0.4928], ["Ga", 0.6672, 0.1669, 0.4921], ["Ga", 0.8338, 0.5, 0.4925], ["Ga", 0.9999, 0.8343, 0.4921], ["Ga", 0.0003, 0.3334, 0.4929], ["N", 0.0, 0.5, 0.48], ["N", 0.1667, 0.8333, 0.48], ["N", 0.0, 0.0, 0.48], ["N", 0.1667, 0.3333, 0.48], ["N", 0.3333, 0.6667, 0.48], ["N", 0.3333, 0.1667, 0.48], ["N", 0.5, 0.5, 0.48], ["N", 0.6667, 0.8333, 0.48], ["N", 0.5, 0.0, 0.48], ["N", 0.6667, 0.3333, 0.48], ["N", 0.8333, 0.6667, 0.48], ["N", 0.8333, 0.1667, 0.48], ["Ga", 0.0, 0.5, 0.4422], ["Ga", 0.1667, 0.8333, 0.4422], ["Ga", 0.0, 0.0, 0.4422], ["Ga", 0.1667, 0.3333, 0.4422], ["Ga", 0.3333, 0.6667, 0.4422], ["Ga", 0.3333, 0.1667, 0.4422], ["Ga", 0.5, 0.5, 0.4422], ["Ga", 0.6667, 0.8333, 0.4422], ["Ga", 0.5, 0.0, 0.4422], ["Ga", 0.6667, 0.3333, 0.4422], ["Ga", 0.8333, 0.6667, 0.4422], ["Ga", 0.8333, 0.1667, 0.4422], ["N", 0.1667, 0.6667, 0.4298], ["N", 0.3333, 1.0, 0.4298], ["N", 0.1667, 0.1667, 0.4298], ["N", 0.3333, 0.5, 0.4298], ["N", 0.5, 0.8333, 0.4298], ["N", 0.5, 0.3333, 0.4298], ["N", 0.6667, 0.6667, 0.4298], ["N", 0.8333, 1.0, 0.4298], ["N", 0.6667, 0.1667, 0.4298], ["N", 0.8333, 0.5, 0.4298], ["N", 0.0, 0.8333, 0.4298], ["N", 1.0, 0.3333, 0.4298], ["Ga", 0.1667, 0.6667, 0.392], ["Ga", 0.3333, 1.0, 0.392], ["Ga", 0.1667, 0.1667, 0.392], ["Ga", 0.3333, 0.5, 0.392], ["Ga", 0.5, 0.8333, 0.392], ["Ga", 0.5, 0.3333, 0.392], ["Ga", 0.6667, 0.6667, 0.392], ["Ga", 0.8333, 1.0, 0.392], ["Ga", 0.6667, 0.1667, 0.392], ["Ga", 0.8333, 0.5, 0.392], ["Ga", 0.0, 0.8333, 0.392], ["Ga", 1.0, 0.3333, 0.392], ["N", 0.0, 0.5, 0.3796], ["N", 0.1667, 0.8333, 0.3796], ["N", 0.0, 0.0, 0.3796], ["N", 0.1667, 0.3333, 0.3796], ["N", 0.3333, 0.6667, 0.3796], ["N", 0.3333, 0.1667, 0.3796], ["N", 0.5, 0.5, 0.3796], ["N", 0.6667, 0.8333, 0.3796], ["N", 0.5, 0.0, 0.3796], ["N", 0.6667, 0.3333, 0.3796], ["N", 0.8333, 0.6667, 0.3796], ["N", 0.8333, 0.1667, 0.3796], ["Ga", 0.0, 0.5, 0.3417], ["Ga", 0.1667, 0.8333, 0.3417], ["Ga", 0.0, 0.0, 0.3417], ["Ga", 0.1667, 0.3333, 0.3417], ["Ga", 0.3333, 0.6667, 0.3417], ["Ga", 0.3333, 0.1667, 0.3417], ["Ga", 0.5, 0.5, 0.3417], ["Ga", 0.6667, 0.8333, 0.3417], ["Ga", 0.5, 0.0, 0.3417], ["Ga", 0.6667, 0.3333, 0.3417], ["Ga", 0.8333, 0.6667, 0.3417], ["Ga", 0.8333, 0.1667, 0.3417], ["N", 0.1667, 0.6667, 0.3294], ["N", 0.3333, 1.0, 0.3294], ["N", 0.1667, 0.1667, 0.3294], ["N", 0.3333, 0.5, 0.3294], ["N", 0.5, 0.8333, 0.3294], ["N", 0.5, 0.3333, 0.3294], ["N", 0.6667, 0.6667, 0.3294], ["N", 0.8333, 1.0, 0.3294], ["N", 0.6667, 0.1667, 0.3294], ["N", 0.8333, 0.5, 0.3294], ["N", 0.0, 0.8333, 0.3294], ["N", 1.0, 0.3333, 0.3294], ["H", 0.3333, 1.0, 0.3096], ["H", 0.1667, 0.1667, 0.3096], ["H", 0.3333, 0.5, 0.3096], ["H", 0.5, 0.8333, 0.3096], ["H", 0.6667, 0.6667, 0.3096], ["H", 0.6667, 0.1667, 0.3096], ["H", 0.8333, 0.5, 0.3096], ["H", 0.0, 0.8333, 0.3096], ["H", 1.0, 0.3333, 0.3096], ["Ga", 0.9967, 0.5001, 0.0004], ["Ga", 0.1676, 0.8344, 0.9998], ["Ga", 0.0053, 0.0039, 0.0006], ["Ga", 0.1704, 0.3319, 0.9985], ["Ga", 0.3273, 0.6629, 0.9998], ["Ga", 0.3361, 0.1674, 0.9984], ["Ga", 0.5056, 0.5073, 0.9982], ["Ga", 0.6672, 0.8335, 0.0008], ["Ga", 0.498, 0.9945, 0.0], ["Ga", 0.6633, 0.3348, 0.0], ["Ga", 0.8365, 0.6736, 0.0004], ["Ga", 0.8394, 0.1683, 0.9992], ["N", 0.1627, 0.6658, 0.0127], ["N", 0.3357, 0.0011, 0.012], ["N", 0.1724, 0.1689, 0.0125], ["N", 0.3351, 0.4999, 0.0116], ["N", 0.4975, 0.8301, 0.0126], ["N", 0.4991, 0.3359, 0.0118], ["N", 0.6693, 0.6696, 0.0131], ["N", 0.8351, 0.0025, 0.0124], ["N", 0.6684, 0.1665, 0.0109], ["N", 0.8303, 0.5006, 0.0123], ["N", 0.0037, 0.8367, 0.0131], ["N", 0.0022, 0.3347, 0.0117], ["Ga", 0.1664, 0.6668, 0.0502], ["Ga", 0.3335, 0.0005, 0.0498], ["Ga", 0.168, 0.1674, 0.0499], ["Ga", 0.3338, 0.4997, 0.0494], ["Ga", 0.4995, 0.8327, 0.0501], ["Ga", 0.4993, 0.3338, 0.0496], ["Ga", 0.6667, 0.6665, 0.0503], ["Ga", 0.8338, 0.0005, 0.0501], ["Ga", 0.6672, 0.1667, 0.0496], ["Ga", 0.833, 0.5002, 0.0501], ["Ga", 0.0007, 0.8338, 0.0503], ["Ga", 0.0008, 0.3334, 0.0497], ["N", 0.0, 0.5, 0.0626], ["N", 0.1667, 0.8333, 0.0626], ["N", 0.0, 0.0, 0.0626], ["N", 0.1667, 0.3333, 0.0626], ["N", 0.3333, 0.6667, 0.0626], ["N", 0.3333, 0.1667, 0.0626], ["N", 0.5, 0.5, 0.0626], ["N", 0.6667, 0.8333, 0.0626], ["N", 0.5, 0.0, 0.0626], ["N", 0.6667, 0.3333, 0.0626], ["N", 0.8333, 0.6667, 0.0626], ["N", 0.8333, 0.1667, 0.0626], ["Ga", 0.0, 0.5, 0.1005], ["Ga", 0.1667, 0.8333, 0.1005], ["Ga", 0.0, 0.0, 0.1005], ["Ga", 0.1667, 0.3333, 0.1005], ["Ga", 0.3333, 0.6667, 0.1005], ["Ga", 0.3333, 0.1667, 0.1005], ["Ga", 0.5, 0.5, 0.1005], ["Ga", 0.6667, 0.8333, 0.1005], ["Ga", 0.5, 0.0, 0.1005], ["Ga", 0.6667, 0.3333, 0.1005], ["Ga", 0.8333, 0.6667, 0.1005], ["Ga", 0.8333, 0.1667, 0.1005], ["N", 0.1667, 0.6667, 0.1128], ["N", 0.3333, 1.0, 0.1128], ["N", 0.1667, 0.1667, 0.1128], ["N", 0.3333, 0.5, 0.1128], ["N", 0.5, 0.8333, 0.1128], ["N", 0.5, 0.3333, 0.1128], ["N", 0.6667, 0.6667, 0.1128], ["N", 0.8333, 1.0, 0.1128], ["N", 0.6667, 0.1667, 0.1128], ["N", 0.8333, 0.5, 0.1128], ["N", 0.0, 0.8333, 0.1128], ["N", 1.0, 0.3333, 0.1128], ["Ga", 0.1667, 0.6667, 0.1507], ["Ga", 0.3333, 1.0, 0.1507], ["Ga", 0.1667, 0.1667, 0.1507], ["Ga", 0.3333, 0.5, 0.1507], ["Ga", 0.5, 0.8333, 0.1507], ["Ga", 0.5, 0.3333, 0.1507], ["Ga", 0.6667, 0.6667, 0.1507], ["Ga", 0.8333, 1.0, 0.1507], ["Ga", 0.6667, 0.1667, 0.1507], ["Ga", 0.8333, 0.5, 0.1507], ["Ga", 0.0, 0.8333, 0.1507], ["Ga", 1.0, 0.3333, 0.1507], ["N", 0.0, 0.5, 0.1631], ["N", 0.1667, 0.8333, 0.1631], ["N", 0.0, 0.0, 0.1631], ["N", 0.1667, 0.3333, 0.1631], ["N", 0.3333, 0.6667, 0.1631], ["N", 0.3333, 0.1667, 0.1631], ["N", 0.5, 0.5, 0.1631], ["N", 0.6667, 0.8333, 0.1631], ["N", 0.5, 0.0, 0.1631], ["N", 0.6667, 0.3333, 0.1631], ["N", 0.8333, 0.6667, 0.1631], ["N", 0.8333, 0.1667, 0.1631], ["Ga", 0.0, 0.5, 0.2009], ["Ga", 0.1667, 0.8333, 0.2009], ["Ga", 0.0, 0.0, 0.2009], ["Ga", 0.1667, 0.3333, 0.2009], ["Ga", 0.3333, 0.6667, 0.2009], ["Ga", 0.3333, 0.1667, 0.2009], ["Ga", 0.5, 0.5, 0.2009], ["Ga", 0.6667, 0.8333, 0.2009], ["Ga", 0.5, 0.0, 0.2009], ["Ga", 0.6667, 0.3333, 0.2009], ["Ga", 0.8333, 0.6667, 0.2009], ["Ga", 0.8333, 0.1667, 0.2009], ["N", 0.1667, 0.6667, 0.2133], ["N", 0.3333, 1.0, 0.2133], ["N", 0.1667, 0.1667, 0.2133], ["N", 0.3333, 0.5, 0.2133], ["N", 0.5, 0.8333, 0.2133], ["N", 0.5, 0.3333, 0.2133], ["N", 0.6667, 0.6667, 0.2133], ["N", 0.8333, 1.0, 0.2133], ["N", 0.6667, 0.1667, 0.2133], ["N", 0.8333, 0.5, 0.2133], ["N", 0.0, 0.8333, 0.2133], ["N", 1.0, 0.3333, 0.2133], ["H", 0.3333, 1.0, 0.233], ["H", 0.1667, 0.1667, 0.233], ["H", 0.3333, 0.5, 0.233], ["H", 0.5, 0.8333, 0.233], ["H", 0.6667, 0.6667, 0.233], ["H", 0.6667, 0.1667, 0.233], ["H", 0.8333, 0.5, 0.233], ["H", 0.0, 0.8333, 0.233], ["H", 1.0, 0.3333, 0.233], ["O", 0.5692, 0.255, 0.6684], ["O", 0.4477, 0.8503, 0.8093], ["O", 0.0001, 0.4994, 0.58], ["Zn", 0.5015, 0.3388, 0.5963], ["O", 0.1517, 0.7199, 0.8141], ["O", 0.1367, 0.4906, 0.9206], ["O", 0.3316, 0.8283, 0.6179], ["Zn", 0.474, 0.8281, 0.5916], ["Zn", 0.0846, 0.7632, 0.7441], ["Zn", 0.4159, 0.4645, 0.6471], ["O", 0.809, 0.2722, 0.7357], ["O", 0.9885, 0.9896, 0.58], ["O", 0.4601, 0.7036, 0.9174], ["Zn", 0.4349, 0.0185, 0.7959], ["Zn", 0.6659, 0.1635, 0.9559], ["Zn", 0.3386, 0.9972, 0.9463], ["O", 0.1993, 0.5156, 0.8292], ["O", 0.3424, 0.3437, 0.9223], ["Zn", 0.279, 0.7201, 0.7851], ["Zn", 0.6542, 0.1554, 0.5921], ["O", 0.5038, 0.9885, 0.9631], ["Mg", 0.8279, 0.0009, 0.5992], ["Zn", 0.9548, 0.7262, 0.8498], ["Zn", 0.8901, 0.8933, 0.7017], ["Zn", 0.0011, 0.6014, 0.693], ["Zn", 0.5067, 0.1088, 0.6942], ["O", 0.841, 0.1686, 0.9609], ["Zn", 0.8662, 0.5812, 0.8996], ["Zn", 0.1957, 0.1804, 0.9416], ["Zn", 0.5078, 0.9782, 0.6386], ["O", 0.1575, 0.6984, 0.6682], ["Zn", 0.8802, 0.5308, 0.7918], ["O", 0.8546, 0.688, 0.965], ["O", 0.9549, 0.4068, 0.7833], ["Zn", 0.2594, 0.8411, 0.6972], ["O", 0.5974, 0.5654, 0.7767], ["O", 0.5126, 0.1351, 0.6208], ["Zn", 0.8176, 0.5074, 0.9511], ["Zn", 0.6822, 0.3019, 0.6374], ["Zn", 0.3274, 0.5051, 0.9246], ["O", 0.3104, 0.5371, 0.6312], ["Zn", 0.679, 0.8589, 0.6488], ["Mg", 0.7689, 0.7168, 0.7923], ["Zn", 0.9888, 0.4237, 0.7437], ["O", 0.7013, 0.3898, 0.7719], ["Zn", 0.6916, 0.6796, 0.9427], ["Zn", 0.7483, 0.6341, 0.6463], ["O", 0.2642, 0.7249, 0.8708], ["Zn", 0.6739, 0.6806, 0.5936], ["Zn", 0.4904, 0.7992, 0.9503], ["O", 0.3232, 0.0008, 0.6715], ["Zn", 0.4922, 0.3608, 0.9437], ["O", 0.3737, 0.3089, 0.6252], ["Zn", 0.632, 0.2705, 0.7374], ["O", 0.1259, 0.3811, 0.7263], ["Zn", 0.1484, 0.6607, 0.9473], ["O", 0.6521, 0.839, 0.5793], ["O", 0.1253, 0.007, 0.92], ["O", 0.9454, 0.5596, 0.8669], ["Zn", 0.028, 0.3583, 0.9484], ["O", 0.4057, 0.1762, 0.7994], ["O", 0.8324, 0.6724, 0.5771], ["Zn", 0.1223, 0.4138, 0.7991], ["Zn", 0.8721, 0.1796, 0.6475], ["O", 0.4905, 0.9976, 0.5759], ["Zn", 0.1089, 0.266, 0.697], ["O", 0.9795, 0.4939, 0.9641], ["Zn", 0.8402, 0.9896, 0.9502], ["O", 0.4893, 0.8256, 0.6589], ["Zn", 0.8183, 0.1331, 0.7134], ["Mg", 0.3307, 0.0022, 0.5966], ["Mg", 0.2659, 0.5905, 0.7268], ["O", 0.6666, 0.8369, 0.9652], ["O", 0.3705, 0.7848, 0.7151], ["Zn", 0.0312, 0.0314, 0.6439], ["O", 0.9254, 0.6876, 0.7671], ["O", 0.6599, 0.3291, 0.5776], ["O", 0.2728, 0.5579, 0.7676], ["Zn", 0.7709, 0.247, 0.7759], ["O", 0.3613, 0.9488, 0.9113], ["O", 0.2888, 0.8788, 0.7657], ["O", 0.5528, 0.8152, 0.7549], ["Zn", 0.2336, 0.1697, 0.7948], ["O", 0.2698, 0.2473, 0.6927], ["Zn", 0.118, 0.5974, 0.8938], ["O", 0.7176, 0.4809, 0.6225], ["O", 0.162, 0.3318, 0.5804], ["Zn", 0.4086, 0.3595, 0.7199], ["O", 0.7679, 0.7263, 0.7253], ["Zn", 0.6196, 0.9088, 0.7896], ["O", 0.156, 0.3127, 0.9634], ["Mg", 0.0687, 0.8148, 0.7957], ["O", 0.5378, 0.5282, 0.9633], ["O", 0.8198, 0.8553, 0.9231], ["Zn", 0.9542, 0.917, 0.898], ["Mg", 0.0144, 0.8531, 0.9466], ["O", 0.1133, 0.9898, 0.7775], ["O", 0.7084, 0.8374, 0.685], ["O", 0.0085, 0.008, 0.9655], ["O", 0.7087, 0.0273, 0.6282], ["O", 0.0219, 0.9253, 0.6726], ["O", 0.0311, 0.706, 0.6203], ["O", 0.1713, 0.846, 0.5761], ["O", 0.3163, 0.6559, 0.5774], ["Zn", 0.7324, 0.5674, 0.7475], ["O", 0.8811, 0.6807, 0.8162], ["Mg", 0.3175, 0.7277, 0.8357], ["Zn", 0.5135, 0.3547, 0.7805], ["O", 0.1043, 0.2363, 0.7866], ["Zn", 0.0632, 0.5532, 0.8415], ["Zn", 0.3906, 0.8029, 0.9003], ["Zn", 0.9725, 0.0434, 0.7694], ["Mg", 0.1519, 0.8521, 0.6473], ["Zn", 0.7372, 0.8614, 0.7452], ["O", 0.8489, 0.5602, 0.6718], ["Zn", 0.2052, 0.3389, 0.7552], ["Zn", 0.8291, 0.5042, 0.5914], ["O", 0.5031, 0.5119, 0.5799], ["Zn", 0.9366, 0.537, 0.64], ["O", 0.6131, 0.4217, 0.7209], ["O", 0.3346, 0.1692, 0.5783], ["O", 0.9331, 0.1886, 0.6818], ["Zn", 0.1849, 0.9019, 0.8968], ["O", 0.1894, 0.0163, 0.6245], ["Zn", 0.1934, 0.0496, 0.6931], ["Zn", 0.3265, 0.4986, 0.5956], ["O", 0.6572, 0.3276, 0.9632], ["O", 0.7923, 0.8997, 0.7849], ["Zn", 0.0058, 0.8332, 0.595], ["Mg", 0.4718, 0.6148, 0.7594], ["O", 0.6194, 0.0349, 0.7082], ["O", 0.1712, 0.8392, 0.9639], ["O", 0.9993, 0.1481, 0.6221], ["O", 0.8273, 0.1654, 0.5791], ["O", 0.9051, 0.0291, 0.7316], ["Mg", 0.2767, 0.0493, 0.7505], ["O", 0.0503, 0.7045, 0.9163], ["O", 0.4304, 0.5506, 0.7225], ["Mg", 0.9892, 0.3215, 0.5981], ["O", 0.0759, 0.6029, 0.7255], ["Mg", 0.4839, 0.9463, 0.7419], ["O", 0.4515, 0.1114, 0.7305], ["Mg", 0.3059, 0.6923, 0.647], ["Zn", 0.6009, 0.646, 0.7018], ["Zn", 0.6587, 0.4336, 0.685], ["O", 0.0423, 0.8831, 0.8701], ["Mg", 0.382, 0.163, 0.6462], ["O", 0.8822, 0.3457, 0.6297], ["Mg", 0.1646, 0.6876, 0.5946], ["O", 0.5771, 0.5444, 0.6686], ["O", 0.3387, 0.2734, 0.7548], ["Zn", 0.1791, 0.1711, 0.5999], ["O", 0.3108, 0.6673, 0.9647], ["O", 0.3504, 0.1656, 0.9624], ["Zn", 0.5407, 0.8493, 0.6952], ["O", 0.7168, 0.5231, 0.9213], ["O", 0.1606, 0.9163, 0.7202], ["O", 0.6095, 0.0728, 0.7764], ["O", 0.7687, 0.7891, 0.6251]]}, "structure_after_r2scan": {"lattice_angstrom": [[9.567, 5.524, 0.0], [-9.567, 5.524, 0.0], [0.0, 0.0, 51.704]], "sites_fractional": [["Ga", 0.0006, 0.4993, 0.5436], ["Ga", 0.1677, 0.8366, 0.5411], ["Ga", 0.9987, 0.9975, 0.5443], ["Ga", 0.1663, 0.3308, 0.5441], ["Ga", 0.3295, 0.6628, 0.5414], ["Ga", 0.3337, 0.1675, 0.5434], ["Ga", 0.5007, 0.5014, 0.5433], ["Ga", 0.6647, 0.8353, 0.543], ["Ga", 0.4972, 0.999, 0.5402], ["Ga", 0.6654, 0.3328, 0.5414], ["Ga", 0.8346, 0.668, 0.5415], ["Ga", 0.8334, 0.1664, 0.5431], ["N", 0.1642, 0.6657, 0.53], ["N", 0.3332, 0.0032, 0.5291], ["N", 0.1648, 0.1649, 0.5313], ["N", 0.3323, 0.4966, 0.5307], ["N", 0.4976, 0.8304, 0.5298], ["N", 0.4994, 0.3355, 0.5304], ["N", 0.6659, 0.6684, 0.5307], ["N", 0.833, 0.9999, 0.531], ["N", 0.6679, 0.1665, 0.5299], ["N", 0.8348, 0.5, 0.5303], ["N", 0.9996, 0.8347, 0.5298], ["N", 0.0009, 0.3332, 0.5311], ["Ga", 0.1659, 0.6663, 0.4923], ["Ga", 0.3332, 0.001, 0.4919], ["Ga", 0.1662, 0.1663, 0.4932], ["Ga", 0.3331, 0.4988, 0.4927], ["Ga", 0.5, 0.8327, 0.4921], ["Ga", 0.4995, 0.3336, 0.4926], ["Ga", 0.6662, 0.6669, 0.4927], ["Ga", 0.8337, 0.0, 0.4929], ["Ga", 0.6675, 0.1669, 0.4922], ["Ga", 0.8342, 0.5002, 0.4925], ["Ga", 1.0, 0.8342, 0.4923], ["Ga", 0.0005, 0.3335, 0.493], ["N", 0.0, 0.5, 0.48], ["N", 0.1667, 0.8333, 0.48], ["N", 0.0, 0.0, 0.48], ["N", 0.1667, 0.3333, 0.48], ["N", 0.3333, 0.6667, 0.48], ["N", 0.3333, 0.1667, 0.48], ["N", 0.5, 0.5, 0.48], ["N", 0.6667, 0.8333, 0.48], ["N", 0.5, 0.0, 0.48], ["N", 0.6667, 0.3333, 0.48], ["N", 0.8333, 0.6667, 0.48], ["N", 0.8333, 0.1667, 0.48], ["Ga", 0.0, 0.5, 0.4422], ["Ga", 0.1667, 0.8333, 0.4422], ["Ga", 0.0, 0.0, 0.4422], ["Ga", 0.1667, 0.3333, 0.4422], ["Ga", 0.3333, 0.6667, 0.4422], ["Ga", 0.3333, 0.1667, 0.4422], ["Ga", 0.5, 0.5, 0.4422], ["Ga", 0.6667, 0.8333, 0.4422], ["Ga", 0.5, 0.0, 0.4422], ["Ga", 0.6667, 0.3333, 0.4422], ["Ga", 0.8333, 0.6667, 0.4422], ["Ga", 0.8333, 0.1667, 0.4422], ["N", 0.1667, 0.6667, 0.4298], ["N", 0.3333, 1.0, 0.4298], ["N", 0.1667, 0.1667, 0.4298], ["N", 0.3333, 0.5, 0.4298], ["N", 0.5, 0.8333, 0.4298], ["N", 0.5, 0.3333, 0.4298], ["N", 0.6667, 0.6667, 0.4298], ["N", 0.8333, 1.0, 0.4298], ["N", 0.6667, 0.1667, 0.4298], ["N", 0.8333, 0.5, 0.4298], ["N", 0.0, 0.8333, 0.4298], ["N", 1.0, 0.3333, 0.4298], ["Ga", 0.1667, 0.6667, 0.392], ["Ga", 0.3333, 1.0, 0.392], ["Ga", 0.1667, 0.1667, 0.392], ["Ga", 0.3333, 0.5, 0.392], ["Ga", 0.5, 0.8333, 0.392], ["Ga", 0.5, 0.3333, 0.392], ["Ga", 0.6667, 0.6667, 0.392], ["Ga", 0.8333, 1.0, 0.392], ["Ga", 0.6667, 0.1667, 0.392], ["Ga", 0.8333, 0.5, 0.392], ["Ga", 0.0, 0.8333, 0.392], ["Ga", 1.0, 0.3333, 0.392], ["N", 0.0, 0.5, 0.3796], ["N", 0.1667, 0.8333, 0.3796], ["N", 0.0, 0.0, 0.3796], ["N", 0.1667, 0.3333, 0.3796], ["N", 0.3333, 0.6667, 0.3796], ["N", 0.3333, 0.1667, 0.3796], ["N", 0.5, 0.5, 0.3796], ["N", 0.6667, 0.8333, 0.3796], ["N", 0.5, 0.0, 0.3796], ["N", 0.6667, 0.3333, 0.3796], ["N", 0.8333, 0.6667, 0.3796], ["N", 0.8333, 0.1667, 0.3796], ["Ga", 0.0, 0.5, 0.3417], ["Ga", 0.1667, 0.8333, 0.3417], ["Ga", 0.0, 0.0, 0.3417], ["Ga", 0.1667, 0.3333, 0.3417], ["Ga", 0.3333, 0.6667, 0.3417], ["Ga", 0.3333, 0.1667, 0.3417], ["Ga", 0.5, 0.5, 0.3417], ["Ga", 0.6667, 0.8333, 0.3417], ["Ga", 0.5, 0.0, 0.3417], ["Ga", 0.6667, 0.3333, 0.3417], ["Ga", 0.8333, 0.6667, 0.3417], ["Ga", 0.8333, 0.1667, 0.3417], ["N", 0.1667, 0.6667, 0.3294], ["N", 0.3333, 1.0, 0.3294], ["N", 0.1667, 0.1667, 0.3294], ["N", 0.3333, 0.5, 0.3294], ["N", 0.5, 0.8333, 0.3294], ["N", 0.5, 0.3333, 0.3294], ["N", 0.6667, 0.6667, 0.3294], ["N", 0.8333, 1.0, 0.3294], ["N", 0.6667, 0.1667, 0.3294], ["N", 0.8333, 0.5, 0.3294], ["N", 0.0, 0.8333, 0.3294], ["N", 1.0, 0.3333, 0.3294], ["H", 0.3333, 1.0, 0.3096], ["H", 0.1667, 0.1667, 0.3096], ["H", 0.3333, 0.5, 0.3096], ["H", 0.5, 0.8333, 0.3096], ["H", 0.6667, 0.6667, 0.3096], ["H", 0.6667, 0.1667, 0.3096], ["H", 0.8333, 0.5, 0.3096], ["H", 0.0, 0.8333, 0.3096], ["H", 1.0, 0.3333, 0.3096], ["Ga", 0.9964, 0.4992, 0.0005], ["Ga", 0.1675, 0.8336, 0.0002], ["Ga", 0.0046, 0.0032, 0.0008], ["Ga", 0.1704, 0.3312, 0.9987], ["Ga", 0.3269, 0.6622, 1.0], ["Ga", 0.3353, 0.1658, 0.9989], ["Ga", 0.5057, 0.5067, 0.9984], ["Ga", 0.6668, 0.8326, 0.0011], ["Ga", 0.4979, 0.9936, 0.0002], ["Ga", 0.6629, 0.3342, 0.0002], ["Ga", 0.8363, 0.6728, 0.0005], ["Ga", 0.8395, 0.1677, 0.9994], ["N", 0.1624, 0.6649, 0.0128], ["N", 0.3358, 0.0001, 0.0123], ["N", 0.1719, 0.168, 0.0127], ["N", 0.3353, 0.4995, 0.0116], ["N", 0.4972, 0.8292, 0.0127], ["N", 0.4988, 0.3351, 0.0119], ["N", 0.6694, 0.669, 0.0131], ["N", 0.8348, 0.002, 0.0125], ["N", 0.6685, 0.1662, 0.0109], ["N", 0.8302, 0.5, 0.0122], ["N", 0.0035, 0.8361, 0.0132], ["N", 0.0024, 0.3342, 0.0118], ["Ga", 0.1662, 0.6667, 0.0502], ["Ga", 0.3335, 0.0003, 0.05], ["Ga", 0.1679, 0.1673, 0.05], ["Ga", 0.3338, 0.4996, 0.0494], ["Ga", 0.4993, 0.8325, 0.0502], ["Ga", 0.4993, 0.3338, 0.0497], ["Ga", 0.6667, 0.6664, 0.0503], ["Ga", 0.8337, 0.0004, 0.0502], ["Ga", 0.6672, 0.1666, 0.0497], ["Ga", 0.8329, 0.5003, 0.0501], ["Ga", 0.0006, 0.8337, 0.0504], ["Ga", 0.0008, 0.3334, 0.0498], ["N", 0.0, 0.5, 0.0626], ["N", 0.1667, 0.8333, 0.0626], ["N", 0.0, 0.0, 0.0626], ["N", 0.1667, 0.3333, 0.0626], ["N", 0.3333, 0.6667, 0.0626], ["N", 0.3333, 0.1667, 0.0626], ["N", 0.5, 0.5, 0.0626], ["N", 0.6667, 0.8333, 0.0626], ["N", 0.5, 0.0, 0.0626], ["N", 0.6667, 0.3333, 0.0626], ["N", 0.8333, 0.6667, 0.0626], ["N", 0.8333, 0.1667, 0.0626], ["Ga", 0.0, 0.5, 0.1005], ["Ga", 0.1667, 0.8333, 0.1005], ["Ga", 0.0, 0.0, 0.1005], ["Ga", 0.1667, 0.3333, 0.1005], ["Ga", 0.3333, 0.6667, 0.1005], ["Ga", 0.3333, 0.1667, 0.1005], ["Ga", 0.5, 0.5, 0.1005], ["Ga", 0.6667, 0.8333, 0.1005], ["Ga", 0.5, 0.0, 0.1005], ["Ga", 0.6667, 0.3333, 0.1005], ["Ga", 0.8333, 0.6667, 0.1005], ["Ga", 0.8333, 0.1667, 0.1005], ["N", 0.1667, 0.6667, 0.1128], ["N", 0.3333, 1.0, 0.1128], ["N", 0.1667, 0.1667, 0.1128], ["N", 0.3333, 0.5, 0.1128], ["N", 0.5, 0.8333, 0.1128], ["N", 0.5, 0.3333, 0.1128], ["N", 0.6667, 0.6667, 0.1128], ["N", 0.8333, 1.0, 0.1128], ["N", 0.6667, 0.1667, 0.1128], ["N", 0.8333, 0.5, 0.1128], ["N", 0.0, 0.8333, 0.1128], ["N", 1.0, 0.3333, 0.1128], ["Ga", 0.1667, 0.6667, 0.1507], ["Ga", 0.3333, 1.0, 0.1507], ["Ga", 0.1667, 0.1667, 0.1507], ["Ga", 0.3333, 0.5, 0.1507], ["Ga", 0.5, 0.8333, 0.1507], ["Ga", 0.5, 0.3333, 0.1507], ["Ga", 0.6667, 0.6667, 0.1507], ["Ga", 0.8333, 1.0, 0.1507], ["Ga", 0.6667, 0.1667, 0.1507], ["Ga", 0.8333, 0.5, 0.1507], ["Ga", 0.0, 0.8333, 0.1507], ["Ga", 1.0, 0.3333, 0.1507], ["N", 0.0, 0.5, 0.1631], ["N", 0.1667, 0.8333, 0.1631], ["N", 0.0, 0.0, 0.1631], ["N", 0.1667, 0.3333, 0.1631], ["N", 0.3333, 0.6667, 0.1631], ["N", 0.3333, 0.1667, 0.1631], ["N", 0.5, 0.5, 0.1631], ["N", 0.6667, 0.8333, 0.1631], ["N", 0.5, 0.0, 0.1631], ["N", 0.6667, 0.3333, 0.1631], ["N", 0.8333, 0.6667, 0.1631], ["N", 0.8333, 0.1667, 0.1631], ["Ga", 0.0, 0.5, 0.2009], ["Ga", 0.1667, 0.8333, 0.2009], ["Ga", 0.0, 0.0, 0.2009], ["Ga", 0.1667, 0.3333, 0.2009], ["Ga", 0.3333, 0.6667, 0.2009], ["Ga", 0.3333, 0.1667, 0.2009], ["Ga", 0.5, 0.5, 0.2009], ["Ga", 0.6667, 0.8333, 0.2009], ["Ga", 0.5, 0.0, 0.2009], ["Ga", 0.6667, 0.3333, 0.2009], ["Ga", 0.8333, 0.6667, 0.2009], ["Ga", 0.8333, 0.1667, 0.2009], ["N", 0.1667, 0.6667, 0.2133], ["N", 0.3333, 1.0, 0.2133], ["N", 0.1667, 0.1667, 0.2133], ["N", 0.3333, 0.5, 0.2133], ["N", 0.5, 0.8333, 0.2133], ["N", 0.5, 0.3333, 0.2133], ["N", 0.6667, 0.6667, 0.2133], ["N", 0.8333, 1.0, 0.2133], ["N", 0.6667, 0.1667, 0.2133], ["N", 0.8333, 0.5, 0.2133], ["N", 0.0, 0.8333, 0.2133], ["N", 1.0, 0.3333, 0.2133], ["H", 0.3333, 1.0, 0.233], ["H", 0.1667, 0.1667, 0.233], ["H", 0.3333, 0.5, 0.233], ["H", 0.5, 0.8333, 0.233], ["H", 0.6667, 0.6667, 0.233], ["H", 0.6667, 0.1667, 0.233], ["H", 0.8333, 0.5, 0.233], ["H", 0.0, 0.8333, 0.233], ["H", 1.0, 0.3333, 0.233], ["O", 0.5782, 0.2485, 0.6684], ["O", 0.4608, 0.8488, 0.8093], ["O", 0.0033, 0.4987, 0.5803], ["Zn", 0.5151, 0.3467, 0.5978], ["O", 0.1656, 0.7209, 0.814], ["O", 0.1368, 0.4811, 0.9201], ["O", 0.3376, 0.8256, 0.618], ["Zn", 0.4762, 0.8253, 0.591], ["Zn", 0.0955, 0.7639, 0.7447], ["Zn", 0.4185, 0.4592, 0.6476], ["O", 0.8212, 0.2706, 0.7355], ["O", 0.987, 0.9847, 0.5801], ["O", 0.4596, 0.6975, 0.9178], ["Zn", 0.4483, 0.0176, 0.7957], ["Zn", 0.6656, 0.1622, 0.9563], ["Zn", 0.3391, 0.994, 0.9468], ["O", 0.211, 0.5142, 0.8293], ["O", 0.3427, 0.3374, 0.9227], ["Zn", 0.2902, 0.7194, 0.7851], ["Zn", 0.6548, 0.1572, 0.5905], ["O", 0.5041, 0.9867, 0.9634], ["Mg", 0.8346, 0.0032, 0.5992], ["Zn", 0.9578, 0.718, 0.8503], ["Zn", 0.9021, 0.8899, 0.7016], ["Zn", 0.0014, 0.5989, 0.6945], ["Zn", 0.5148, 0.1019, 0.694], ["O", 0.8409, 0.1677, 0.961], ["Zn", 0.8755, 0.583, 0.8995], ["Zn", 0.1928, 0.1759, 0.9418], ["Zn", 0.5241, 0.9736, 0.6373], ["O", 0.1555, 0.6873, 0.6677], ["Zn", 0.8917, 0.5277, 0.7918], ["O", 0.8544, 0.6865, 0.9651], ["O", 0.9664, 0.4042, 0.7836], ["Zn", 0.2655, 0.8361, 0.6973], ["O", 0.6084, 0.5621, 0.7768], ["O", 0.5249, 0.1317, 0.6209], ["Zn", 0.817, 0.5055, 0.9509], ["Zn", 0.6961, 0.2993, 0.6378], ["Zn", 0.3272, 0.4986, 0.9249], ["O", 0.3119, 0.531, 0.6316], ["Zn", 0.6892, 0.8514, 0.6494], ["Mg", 0.7806, 0.7131, 0.792], ["Zn", 0.0004, 0.4223, 0.7439], ["O", 0.7144, 0.3885, 0.7715], ["Zn", 0.6903, 0.6763, 0.9424], ["Zn", 0.7518, 0.6207, 0.6454], ["O", 0.2703, 0.72, 0.8706], ["Zn", 0.6784, 0.6815, 0.5934], ["Zn", 0.4898, 0.795, 0.9505], ["O", 0.3299, 0.9947, 0.672], ["Zn", 0.4879, 0.3529, 0.945], ["O", 0.3768, 0.3026, 0.6261], ["Zn", 0.644, 0.2673, 0.7367], ["O", 0.1378, 0.3806, 0.7268], ["Zn", 0.1486, 0.6589, 0.9474], ["O", 0.6554, 0.8396, 0.5798], ["O", 0.1215, 0.001, 0.9203], ["O", 0.9544, 0.553, 0.8671], ["Zn", 0.0278, 0.3558, 0.9484], ["O", 0.4202, 0.176, 0.7997], ["O", 0.8352, 0.6689, 0.5774], ["Zn", 0.135, 0.4122, 0.7993], ["Zn", 0.8869, 0.1799, 0.648], ["O", 0.4916, 0.995, 0.5757], ["Zn", 0.1201, 0.2642, 0.6976], ["O", 0.9794, 0.4922, 0.9641], ["Zn", 0.8378, 0.9874, 0.9503], ["O", 0.4984, 0.8205, 0.6586], ["Zn", 0.8288, 0.1291, 0.7137], ["Mg", 0.3345, 0.0012, 0.5966], ["Mg", 0.2777, 0.5887, 0.7269], ["O", 0.6655, 0.8348, 0.9656], ["O", 0.3789, 0.7815, 0.7146], ["Zn", 0.0446, 0.0337, 0.6437], ["O", 0.9371, 0.6867, 0.7676], ["O", 0.6664, 0.3307, 0.5771], ["O", 0.2853, 0.5574, 0.7678], ["Zn", 0.7824, 0.2451, 0.7754], ["O", 0.3628, 0.9445, 0.9118], ["O", 0.3032, 0.8786, 0.7655], ["O", 0.5651, 0.8135, 0.7546], ["Zn", 0.2484, 0.1693, 0.7943], ["O", 0.2813, 0.2466, 0.6932], ["Zn", 0.1235, 0.591, 0.8937], ["O", 0.7041, 0.4646, 0.6216], ["O", 0.1658, 0.3318, 0.5806], ["Zn", 0.4207, 0.3581, 0.7201], ["O", 0.781, 0.7234, 0.7255], ["Zn", 0.6323, 0.9064, 0.7894], ["O", 0.1563, 0.3105, 0.9636], ["Mg", 0.0777, 0.8121, 0.7963], ["O", 0.5385, 0.5252, 0.9634], ["O", 0.8145, 0.854, 0.923], ["Zn", 0.9512, 0.9105, 0.8986], ["Mg", 0.0154, 0.8525, 0.9477], ["O", 0.126, 0.9876, 0.7779], ["O", 0.7185, 0.835, 0.6858], ["O", 0.0067, 0.0065, 0.9657], ["O", 0.7249, 0.0241, 0.63], ["O", 0.0334, 0.926, 0.6725], ["O", 0.0325, 0.7018, 0.6206], ["O", 0.1738, 0.8453, 0.5764], ["O", 0.3176, 0.6541, 0.5773], ["Zn", 0.7448, 0.5631, 0.7473], ["O", 0.8901, 0.6745, 0.8164], ["Mg", 0.3311, 0.7251, 0.8357], ["Zn", 0.5272, 0.3528, 0.7806], ["O", 0.1175, 0.235, 0.7868], ["Zn", 0.077, 0.5563, 0.8415], ["Zn", 0.3923, 0.7991, 0.9005], ["Zn", 0.9857, 0.0417, 0.7696], ["Mg", 0.1545, 0.8499, 0.6477], ["Zn", 0.7493, 0.8599, 0.7449], ["O", 0.8544, 0.5546, 0.6716], ["Zn", 0.2184, 0.3389, 0.7555], ["Zn", 0.8347, 0.5037, 0.5928], ["O", 0.5061, 0.5121, 0.5803], ["Zn", 0.9701, 0.5418, 0.6429], ["O", 0.6248, 0.4189, 0.7207], ["O", 0.3424, 0.1718, 0.579], ["O", 0.945, 0.1867, 0.6824], ["Zn", 0.1856, 0.898, 0.8978], ["O", 0.1988, 0.0141, 0.625], ["Zn", 0.2057, 0.0495, 0.6932], ["Zn", 0.3303, 0.4994, 0.5955], ["O", 0.6555, 0.326, 0.9632], ["O", 0.8044, 0.8967, 0.7848], ["Zn", 0.007, 0.831, 0.5949], ["Mg", 0.4844, 0.6137, 0.7595], ["O", 0.6294, 0.0313, 0.7087], ["O", 0.1709, 0.8375, 0.9644], ["O", 0.0123, 0.1508, 0.6222], ["O", 0.8303, 0.1661, 0.5796], ["O", 0.9182, 0.0271, 0.7319], ["Mg", 0.2882, 0.0469, 0.7503], ["O", 0.0581, 0.7007, 0.9163], ["O", 0.4419, 0.5486, 0.7228], ["Mg", 0.9946, 0.3219, 0.5982], ["O", 0.0846, 0.6025, 0.7259], ["Mg", 0.4951, 0.9434, 0.7418], ["O", 0.4624, 0.109, 0.7305], ["Mg", 0.3142, 0.6912, 0.6467], ["Zn", 0.6128, 0.6436, 0.702], ["Zn", 0.6618, 0.4274, 0.6845], ["O", 0.0391, 0.872, 0.8714], ["Mg", 0.3938, 0.1577, 0.646], ["O", 0.8964, 0.3495, 0.6312], ["Mg", 0.1673, 0.6865, 0.5946], ["O", 0.5819, 0.5397, 0.6688], ["O", 0.3496, 0.2701, 0.755], ["Zn", 0.1951, 0.1811, 0.6012], ["O", 0.3094, 0.6648, 0.9649], ["O", 0.3478, 0.161, 0.963], ["Zn", 0.5504, 0.8468, 0.6949], ["O", 0.724, 0.5263, 0.9206], ["O", 0.1694, 0.9139, 0.7201], ["O", 0.6225, 0.0702, 0.7765], ["O", 0.7732, 0.7786, 0.6255]]}, "definitions": "The barrier for holes is the channel's valence edge less the insulator's, and that for electrons is the insulator's conduction edge less the channel's. By our own rule, the glass's valence edge passes over one filled level for every 20 anions, which in oxides usually puts it 0.2 to 0.7 eV under the highest, and with nitrogen can put it further. Its conduction edge passes over up to as many empty levels that are spread over fewer than ten atoms.", "run_times": ["r²SCAN and HSE06 on the channel's crystal (4 atoms): 11 s on 16 vCPUs (Intel Xeon).", "melt, quench and vibrations of the glass with PET-MAD, 6 runs (140 atoms): 1,102 to 3,442 s each on 4 vCPUs (AMD EPYC, Intel Xeon).", "r²SCAN relaxation of the glass in the DFT code, 6 runs (140 atoms): 348 to 850 s each on 16 vCPUs (Intel Xeon).", "levels of the glass in the DFT code, once with HSE06 and twice with dielectric-dependent PBE0, 6 runs (140 atoms): 818 to 3,682 s each on 16 vCPUs (Intel Xeon).", "melt and quench of the insulator on the channel with PET-MAD, 10 runs (327 atoms): 1,669 to 2,288 s each on 16 vCPUs (AMD EPYC).", "r²SCAN relaxation of the stack in the DFT code, 10 runs (417 atoms): 431 to 1,272 s each on 16 vCPUs (Intel Xeon)."]}